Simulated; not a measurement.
{"formula": "Fr2NaYbF6", "space_group": "Fm-3m", "property": "refractive index and optical absorption", "method": {"name": "r²SCAN by independent particles, moved to HSE06's gap, without excitons, local fields, phonons or spin–orbit coupling", "program": "dft", "known_error": "We have no test on compounds of ytterbium, and in our tests on 54 other crystals with direct gaps over 1.2 eV, it missed the refractive index measured below the gap by 3% on average."}, "notes": ["Spin–orbit coupling, which is left out, splits a partly filled f shell, and may change the gap and this spectrum markedly.", "The onsets share the error of HSE06's gap. We have no test on such magnets, and in our tests on 44 magnetic insulators of 3d metals HSE06 missed the measured gap by 0.7 eV on average.", "The remaining notes are on the crystal's structure and ground state.", "Nearly all the compounds of Fr from which the hull is built are copies of like elements' compounds, so a missing competing phase is likelier than usual.", "r²SCAN binds trivalent Yb too weakly, by about 0.6 eV for each Yb atom beyond its usual error, and divalent YbCl₂ by 0.4, in our tests against measurement. It also puts Yb's filled 4f levels too high, which narrows the gap of a compound of divalent Yb or closes it.", "Beside the open 4f shell of trivalent Ce, Eu or Yb, the gap in r²SCAN usually opens at the 4f levels, and was 4 to 8 times too narrow in our tests on five oxides.", "With spin–orbit coupling a gap in r²SCAN is usually too narrow, so it needn't be nearer the real one than the gap without.", "r²SCAN can choose the wrong magnetic order, or give one to a crystal that really has none."], "caution": "Some of these results are doubtful; see the notes after them.", "structure": {"cell": {"a": 9.098}, "sites": [["Fr", "8c", 0.25, 0.25, 0.25], ["Na", "4a", 0, 0, 0], ["Yb", "4b", 0.5, 0.5, 0.5], ["F", "24e", 0.2633, 0, 0]], "relaxed_in": "r²SCAN", "starting_structure": "a guess, made by putting other elements into another crystal's structure, with its cell estimated from like compounds, by learned potentials and a fit to DFT's volumes"}, "values": {"refractive_index_at_long_wavelengths": 1.46, "electronic_permittivity": 2.12, "refractive_index_at_589_nm": 1.46, "abbe_number": 150, "onset_of_direct_absorption_at_1_per_μm_eV": 8.55, "onset_above_band_gap_eV": 1.96, "onset_of_direct_absorption_at_10_per_μm_eV": 9.98, "direct_absorption_at_589_nm_per_μm": 0, "efficiency_of_an_ideal_solar_cell_0.5_μm_thick_by_direct_absorption_percent": 0.0}, "ground_state": {"method": "r²SCAN", "program": "dft", "energy_above_hull_meV_per_atom": 0, "magnetic_order": "ferromagnetic", "kind_of_order_is_decided_in_this_method": false}, "notes_on_the_results": {"notes": ["The shift to HSE06's gap, of 5.41 eV, is probably set by d or f levels. It would then be false for the other transitions, and this spectrum far from the real one.", "Every transition is moved up by 5.41 eV, which makes the least direct gap 6.62 eV, as in HSE06. The band gap in HSE06 is 6.59 eV, and without phonons nothing is absorbed between the two.", "The transition across r²SCAN's least direct gap, at L, is forbidden or nearly so: its Kane energy 2|p|²/m is under 0.01 eV. No transition at that point up to 3.0 eV higher has a mean Kane energy of 1 eV.", "Direct absorption that is under 1 per μm, but can still matter in a thick piece, begins at the least direct gap of 6.62 eV.", "Some polarisation reaches 1 per μm at 8.54 eV, and each has done so by 9.13 eV. But they don't all reach it at once until 9.42 eV.", "Up to 14 eV, the mean ε₂, smoothed by 0.1 eV, has peaks of 0.25 at 10.1 eV and 0.56 at 13.3 eV.", "The shift exceeds the gap that it corrects, so the strength of the absorption near the edge is uncertain. Where that absorption is strong, the index is uncertain too, even at long wavelengths. In a magnet one shift for all transitions is crude, and those within an ion's own shell, which colour many such crystals, are missing. r²SCAN misplaces the f levels of Yb, so the transitions from or to them are unreliable.", "The remaining notes are on the crystal's structure and ground state.", "A distortion to a lower symmetry strains the crystal by up to 0.2% and shifts atoms by up to 0.01 Å, which is averaged out in the structure that is given."]}, "run_times": {"this_property": ["HSE06 single point with band energies (10 atoms, 50 k-points, bands at 2 k-points, spin-polarised): 2.9 min on 16 vCPUs (AMD EPYC).", "r²SCAN single point with independent-particle optics, 2 runs (10 atoms, 6×6×6 k-mesh, spin-polarised): 45 s (1 k-point for the optics, 20 empty bands) and 5.1 min (43 empty bands, k·p interpolation between the k-points) on 4 vCPUs (AMD EPYC).", "Together these used 69 vCPU-minutes."]}}